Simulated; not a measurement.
{"material": "amorphous SiO₂/largely crystalline HfO₂ with an oxide layer of 75% Nb and 25% Ba", "family": "dipole layers between amorphous silica and largely crystalline hafnia", "design": {"dopant": "Nb", "codopant": "Ba", "share": 25}, "added_cations_1e14_per_cm2": {"Ba": 1.81, "Nb": 5.44}, "method": "Learned potentials made this structure. NEP89 quenched the two films, and PET-MAD relaxed them, and then, with every mass set to 25 u, melted the middle of the stack at 5000 K, held it at 3200 K for 4.5 ps, cooled it to 1400 K in 9 ps and then to 100 K, and relaxed it. r²SCAN at 500 eV (PAW, Γ point, dipole correction) then relaxed it for up to 12 steps, towards 0.12 eV/Å. Atoms tagged 0 stayed where the potentials put them, and those tagged 2 moved as one body. The undoped stacks' and crystalline oxides' values were calculated beforehand in the DFT code, with the same PAW files. A threshold shift is the vacuum step of a blank, which is the same stack with a layer of HfO₂, less this stack's.", "check_against_measurements": "This method missed its check: for six elements, differences between mean shifts were 0.32 V off, where 0.25 was allowed and predicting no change gives 0.44. That supports a large change's direction, and not its size. The other quantities are unchecked. No measured shift was compared for Ba. No measured shift was compared for Nb.", "limits": "There is no silicon channel, gate metal or fixed charge, and the layer was put at the interface by hand. The potentials have no explicit long-range electrostatics. PET-MAD's energies favour large dipoles more than r²SCAN's do, so it probably exaggerates differences between layers. The slab's free faces can set its gap. The melt's height is fixed by an assumed volume for each oxide, which the added thickness mostly repeats.", "note": "This is one small glass. Its step scatters from glass to glass by 0.6 to 1.2 V, depending on the layer, so only the mean of many is a prediction. A state's shares are as the DFT code divides it among the atoms, and another division would give other shares.", "zero_of_the_shifts": "The blank only adds HfO₂ to HfO₂, which should shift nothing, yet its vacuum step lies 0.26 ± 0.05 V from that of the stack with no layer, for an unknown cause. So the zero of these shifts is unsure by about that much, and those from the blank were mostly more negative than the measured ones.", "threshold_shift_of_all_cells_V": {"mean": -0.672, "standard_error": 0.066, "cells": 127, "mean_from_the_stack_with_no_layer": -0.406}, "r2SCAN": {"vacuum_step_hafnia_less_silica_eV": -1.21, "slab_gap_eV": 3.249, "highest_filled_state_shares": {"O": 0.96, "Si": 0.0, "Hf": 0.03, "Nb": 0.01, "Ba": 0.0}, "lowest_empty_state_shares": {"O": 0.31, "Si": 0.0, "Hf": 0.06, "Nb": 0.63, "Ba": 0.0}, "threshold_shift_V": -0.43, "largest_force_left_eV_per_angstrom": 0.114, "dopants": {"Ba": {"effective_coordination_number": 6.67, "oxygen_bond_angstrom": 2.831, "share_of_its_oxygens_on_Si": 0.33, "share_of_its_oxygens_on_Hf": 0.67}, "Nb": {"effective_coordination_number": 4.89, "oxygen_bond_angstrom": 1.929, "share_of_its_oxygens_on_Si": 0.37, "share_of_its_oxygens_on_Hf": 0.6}}, "Si_O_Si_bridges": 42, "oxygens_on_one_Si": 12, "O_O_bonds": 0}, "HSE06_on_that_structure": {"vacuum_step_hafnia_less_silica_eV": -1.314, "slab_gap_eV": 4.32}, "structure_from_the_learned_potentials": {"cell_angstrom": [10.5, 10.5, 30.0], "elements": "O O Si O Si O Si O O O O Si O Si O O Si O O O O O O Si O O O O Si O O O Si Si Si O O Si O O Si O Si O O Si Si O O Si O Si Si O Si Si O O O O O O O O O O O Si O O Si Si O O Hf Hf O O O Hf Hf O O O O Hf Hf O Hf O Hf Hf O O O O O O O Hf Hf O O O O O O O O O Hf Hf O O O Hf Hf O O Hf O Hf O O O O Hf O Hf Hf O Hf Hf O O O O O Hf O Hf O O O Nb O O Nb O O O O O O O Ba Nb Nb O Nb O O Nb O O O Ba O O", "tags": "0000110011101101010100000011000010000101101100111010111101000110010010101112212211121221222121112122111121111221121212222122211122211222121212211111111111111111111111111", "positions_angstrom": [[2.664, 7.051, 7.661], [5.564, 3.476, 8.133], [6.219, 0.589, 7.163], [2.446, 10.055, 9.073], [2.428, 3.183, 13.408], [8.11, 10.45, 10.586], [6.163, 3.412, 6.632], [1.375, 8.033, 5.629], [2.694, 8.578, 13.184], [6.773, 6.824, 10.314], [0.227, 7.271, 12.447], [8.824, 4.387, 7.45], [5.366, 5.463, 11.97], [5.106, 4.477, 13.207], [7.292, 1.156, 8.275], [0.96, 5.502, 10.705], [5.41, 6.345, 6.139], [4.136, 6.991, 10.062], [6.736, 7.254, 5.83], [0.154, 10.357, 10.238], [0.376, 8.959, 7.88], [8.032, 5.595, 8.13], [9.531, 3.603, 8.691], [0.558, 3.048, 8.713], [3.46, 4.846, 8.711], [6.916, 9.828, 6.428], [3.507, 4.435, 13.572], [5.613, 0.779, 10.366], [0.179, 8.973, 6.282], [4.008, 6.889, 5.445], [3.392, 2.081, 8.733], [5.607, 4.732, 5.815], [0.495, 4.104, 11.35], [7.649, 8.38, 6.62], [3.836, 6.4, 8.588], [9.908, 4.815, 6.31], [5.872, 1.86, 6.166], [9.535, 0.106, 11.376], [5.21, 6.528, 7.737], [1.249, 8.008, 10.144], [8.533, 2.841, 11.97], [7.77, 8.082, 8.231], [5.366, 6.844, 11.114], [9.335, 6.966, 10.089], [9.162, 8.438, 5.983], [3.307, 0.58, 8.11], [7.977, 6.827, 9.218], [9.762, 9.616, 12.63], [9.387, 4.144, 11.514], [0.934, 4.253, 6.204], [1.082, 3.843, 12.835], [4.21, 3.451, 8.997], [7.148, 1.095, 9.927], [4.916, 8.823, 14.665], [1.019, 9.36, 9.305], [4.273, 8.996, 13.175], [0.987, 2.714, 5.583], [4.533, 3.264, 10.565], [1.383, 4.032, 7.734], [1.86, 5.415, 5.571], [4.829, 0.07, 7.859], [1.012, 3.002, 10.254], [9.591, 1.601, 11.997], [2.594, 0.757, 6.656], [7.766, 3.491, 6.651], [7.488, 2.477, 10.756], [0.278, 0.039, 5.775], [2.464, 6.873, 6.041], [5.216, 8.033, 12.211], [0.528, 1.597, 7.964], [0.269, 6.951, 10.87], [1.073, 1.298, 6.434], [2.608, 7.151, 20.076], [4.475, 2.246, 18.629], [6.696, 6.772, 18.353], [2.474, 8.696, 24.135], [1.003, 8.698, 22.741], [10.196, 0.036, 20.926], [8.974, 8.707, 22.534], [2.475, 1.694, 24.134], [8.783, 8.868, 20.399], [5.788, 7.342, 16.566], [7.653, 7.231, 20.095], [1.328, 10.447, 24.555], [4.511, 0.026, 12.696], [2.474, 5.192, 24.132], [10.391, 3.445, 23.019], [1.798, 1.999, 20.025], [7.728, 5.197, 24.119], [3.772, 6.944, 24.504], [5.137, 6.946, 23.029], [3.764, 1.566, 20.31], [3.771, 10.445, 24.51], [8.527, 5.099, 15.521], [9.963, 1.793, 18.869], [1.0, 6.958, 17.501], [8.974, 1.696, 22.537], [7.318, 1.688, 18.722], [1.006, 5.194, 22.736], [5.135, 10.446, 23.031], [3.878, 5.345, 20.384], [6.256, 10.41, 16.689], [4.892, 10.481, 20.916], [5.009, 5.302, 18.732], [3.72, 8.7, 22.548], [10.225, 4.971, 18.85], [10.166, 6.689, 20.826], [4.713, 3.474, 20.838], [5.429, 2.86, 12.98], [6.25, 8.697, 22.735], [5.138, 3.445, 23.028], [8.528, 1.614, 20.444], [10.092, 3.46, 20.853], [6.252, 1.694, 22.742], [6.249, 3.524, 16.787], [10.393, 6.946, 23.017], [4.032, 8.735, 20.327], [9.025, 6.949, 24.487], [6.582, 10.444, 24.553], [7.727, 8.697, 24.12], [8.978, 5.198, 22.534], [9.96, 8.514, 17.098], [1.327, 3.446, 24.555], [9.023, 10.449, 24.497], [3.724, 1.693, 22.548], [2.676, 10.148, 19.705], [0.776, 0.087, 19.244], [0.716, 10.336, 17.232], [7.729, 1.695, 24.124], [10.389, 10.449, 23.022], [3.772, 3.441, 24.504], [8.107, 0.608, 17.097], [6.201, 3.355, 18.868], [6.252, 5.197, 22.734], [6.583, 3.449, 24.55], [1.33, 6.943, 24.55], [7.545, 4.994, 18.723], [9.022, 3.448, 24.49], [8.763, 5.053, 20.382], [3.724, 5.192, 22.548], [1.894, 0.9, 15.993], [1.006, 1.697, 22.739], [6.584, 6.948, 24.548], [7.629, 10.375, 20.797], [7.551, 3.667, 15.3], [8.548, 2.205, 16.016], [7.914, 3.126, 13.421], [0.777, 8.805, 13.597], [8.759, 9.635, 15.931], [0.184, 8.027, 15.116], [3.42, 10.24, 16.504], [1.501, 2.644, 17.396], [2.852, 2.06, 12.31], [2.155, 4.754, 19.402], [2.394, 2.57, 14.895], [7.602, 7.384, 14.642], [0.759, 3.266, 18.987], [0.958, 6.582, 19.269], [5.956, 4.896, 14.493], [4.978, 9.144, 16.622], [8.391, 7.338, 17.419], [7.492, 3.387, 20.626], [4.636, 1.718, 11.751], [4.98, 6.966, 20.933], [0.25, 8.522, 19.255], [8.945, 9.882, 18.537], [3.779, 4.382, 16.49], [1.194, 0.011, 14.42], [5.005, 8.57, 18.569]]}, "structure_after_r2SCAN": {"cell_angstrom": [10.5, 10.5, 30.0], "elements": "O O Si O Si O Si O O O O Si O Si O O Si O O O O O O Si O O O O Si O O O Si Si Si O O Si O O Si O Si O O Si Si O O Si O Si Si O Si Si O O O O O O O O O O O Si O O Si Si O O Hf Hf O O O Hf Hf O O O O Hf Hf O Hf O Hf Hf O O O O O O O Hf Hf O O O O O O O O O Hf Hf O O O Hf Hf O O Hf O Hf O O O O Hf O Hf Hf O Hf Hf O O O O O Hf O Hf O O O Nb O O Nb O O O O O O O Ba Nb Nb O Nb O O Nb O O O Ba O O", "tags": "0000110011101101010100000011000010000101101100111010111101000110010010101112212211121221222121112122111121111221121212222122211122211222121212211111111111111111111111111", "positions_angstrom": [[2.664, 7.051, 7.661], [5.564, 3.476, 8.133], [6.219, 0.589, 7.163], [2.446, 10.055, 9.073], [2.442, 3.192, 13.326], [8.099, 10.451, 10.588], [6.163, 3.412, 6.632], [1.375, 8.033, 5.629], [2.723, 8.51, 13.09], [6.785, 6.812, 10.286], [0.21, 7.232, 12.409], [8.824, 4.387, 7.45], [5.394, 5.443, 11.907], [5.116, 4.466, 13.147], [7.292, 1.156, 8.275], [0.983, 5.502, 10.651], [5.41, 6.345, 6.139], [4.133, 6.996, 10.054], [6.736, 7.254, 5.83], [0.146, 10.385, 10.204], [0.376, 8.959, 7.88], [8.032, 5.595, 8.13], [9.531, 3.603, 8.691], [0.558, 3.048, 8.713], [3.46, 4.846, 8.711], [6.916, 9.828, 6.428], [3.509, 4.453, 13.472], [5.612, 0.775, 10.339], [0.179, 8.973, 6.282], [4.008, 6.889, 5.445], [3.392, 2.081, 8.733], [5.607, 4.732, 5.815], [0.503, 4.118, 11.318], [7.649, 8.38, 6.62], [3.836, 6.4, 8.588], [9.908, 4.815, 6.31], [5.872, 1.86, 6.166], [9.534, 0.117, 11.35], [5.21, 6.528, 7.737], [1.248, 8.03, 10.146], [8.539, 2.861, 11.916], [7.77, 8.082, 8.231], [5.381, 6.833, 11.079], [9.347, 6.962, 10.06], [9.162, 8.438, 5.983], [3.307, 0.58, 8.11], [7.986, 6.824, 9.204], [9.781, 9.604, 12.575], [9.394, 4.163, 11.461], [0.934, 4.253, 6.204], [1.075, 3.858, 12.805], [4.21, 3.451, 8.997], [7.145, 1.091, 9.916], [4.942, 8.812, 14.573], [1.014, 9.374, 9.298], [4.283, 8.972, 13.101], [0.987, 2.714, 5.583], [4.553, 3.274, 10.557], [1.383, 4.032, 7.734], [1.86, 5.415, 5.571], [4.829, 0.07, 7.859], [1.02, 2.999, 10.246], [9.587, 1.615, 11.963], [2.594, 0.757, 6.656], [7.766, 3.491, 6.651], [7.491, 2.486, 10.71], [0.278, 0.039, 5.775], [2.464, 6.873, 6.041], [5.258, 8.03, 12.161], [0.528, 1.597, 7.964], [0.276, 6.942, 10.833], [1.073, 1.298, 6.434], [2.643, 7.148, 19.895], [4.47, 2.242, 18.466], [6.683, 6.782, 18.233], [2.499, 8.701, 23.961], [1.029, 8.704, 22.567], [10.211, 0.04, 20.758], [9.0, 8.712, 22.36], [2.501, 1.699, 23.96], [8.804, 8.867, 20.237], [5.792, 7.333, 16.442], [7.692, 7.2, 19.972], [1.353, 10.452, 24.381], [4.485, 0.013, 12.637], [2.5, 5.197, 23.958], [10.417, 3.45, 22.845], [1.806, 1.991, 19.856], [7.754, 5.203, 23.945], [3.798, 6.95, 24.33], [5.163, 6.952, 22.855], [3.766, 1.561, 20.144], [3.797, 10.45, 24.336], [8.529, 5.13, 15.462], [9.966, 1.8, 18.708], [1.025, 6.97, 17.344], [9.0, 1.702, 22.363], [7.323, 1.679, 18.581], [1.032, 5.2, 22.562], [5.161, 10.451, 22.857], [3.885, 5.351, 20.219], [6.277, 10.422, 16.558], [4.912, 10.489, 20.746], [5.005, 5.306, 18.575], [3.746, 8.705, 22.374], [10.224, 4.984, 18.673], [10.204, 6.704, 20.663], [4.736, 3.474, 20.663], [5.413, 2.838, 12.971], [6.275, 8.702, 22.561], [5.164, 3.45, 22.854], [8.545, 1.612, 20.284], [10.129, 3.478, 20.682], [6.278, 1.7, 22.568], [6.244, 3.511, 16.67], [10.419, 6.952, 22.843], [4.053, 8.743, 20.18], [9.05, 6.955, 24.313], [6.607, 10.449, 24.379], [7.752, 8.703, 23.946], [9.003, 5.203, 22.36], [9.966, 8.524, 16.963], [1.353, 3.452, 24.381], [9.049, 10.454, 24.323], [3.749, 1.698, 22.374], [2.702, 10.144, 19.537], [0.799, 0.104, 19.087], [0.715, 10.354, 17.076], [7.755, 1.7, 23.95], [10.415, 10.454, 22.848], [3.798, 3.447, 24.33], [8.132, 0.617, 16.954], [6.211, 3.346, 18.736], [6.278, 5.203, 22.56], [6.608, 3.455, 24.376], [1.356, 6.949, 24.376], [7.539, 5.001, 18.565], [9.048, 3.453, 24.316], [8.765, 5.077, 20.211], [3.749, 5.197, 22.374], [1.927, 0.879, 15.864], [1.031, 1.702, 22.565], [6.609, 6.953, 24.374], [7.65, 10.37, 20.633], [7.567, 3.694, 15.225], [8.579, 2.23, 15.9], [7.897, 3.167, 13.341], [0.81, 8.781, 13.509], [8.776, 9.646, 15.774], [0.226, 8.014, 15.027], [3.422, 10.192, 16.399], [1.501, 2.642, 17.247], [2.835, 2.069, 12.223], [2.156, 4.758, 19.246], [2.443, 2.561, 14.8], [7.622, 7.413, 14.511], [0.761, 3.278, 18.829], [0.976, 6.586, 19.106], [5.953, 4.913, 14.428], [5.008, 9.143, 16.52], [8.387, 7.38, 17.305], [7.524, 3.398, 20.47], [4.629, 1.711, 11.718], [5.003, 6.962, 20.761], [0.275, 8.528, 19.098], [8.971, 9.895, 18.387], [3.776, 4.389, 16.386], [1.264, -0.005, 14.277], [5.088, 8.566, 18.461]]}, "run_times": ["melt and quench of 2 cells with the learned potential PET-MAD, 64 runs (169 atoms): 2,236 to 5,344 s each on 4 vCPUs (AMD EPYC, Intel Xeon).", "r²SCAN relaxation, 127 runs (169 atoms): 127 to 1,087 s each on 16 vCPUs (AMD EPYC, Intel Xeon).", "HSE06 single point, 4 runs (169 atoms): 777 to 958 s each on 16 vCPUs (Intel Xeon)."]}